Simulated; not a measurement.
{"formula": "La2In", "space_group": "Cmcm", "property": "optical response and colour of a metal", "method": {"name": "r²SCAN", "program": "dft", "known_error": "In our tests on 21 metals, its reflectance near 633 nm missed the measured one by 4 percentage points in the median, but by 19 to 28 in copper, TiN and AuAl₂, and in an earlier test by 38 in VN."}, "notes": ["The spectrum is that of independent particles, without local fields or spin–orbit coupling. The free electrons' damping isn't calculated, but taken as 0.1 eV. The transitions between bands are smeared by 0.1 eV, and their lifetimes, which would smooth peaks and dips, are left out.", "A reflectance is a flat surface's at normal incidence, and the colour is that of its mirror reflection in daylight. They and ε are means over polarisations. The film is free-standing and has that mean ε, and the sunlight is AM1.5G. The sphere is far smaller than the wavelength, and a value for a range is a mean over photon energy.", "r²SCAN misplaces the f levels of La, so the transitions from or to them are unreliable.", "The lowest plasmon is taken as the first energy at which ε₁ rises through zero with an ε₂ under 2, or under 5 if that zero is sharp. The strongest peak of energy loss can lie far higher. Over 8 eV ε₁ often grazes zero, so the plasmon can be many eV wide, and another zero could have counted. Its energy hasn't been tested against measurement."], "caution": "The crystal's structure or ground state is in some doubt; see the notes after the results.", "values": {"unscreened_plasma_energy_of_free_electrons_eV": 3.34, "least_unscreened_plasma_energy_over_polarisations_eV": 2.76, "polarisation_of_plasmon_and_onset": "along a", "lowest_plasmon_eV": 10.94, "interband_onset_eV": null, "reflectance_percent": {"450 nm": 62, "550 nm": 64, "633 nm": 64, "650 nm": 63}, "permittivity_at_633_nm": {"ε1": -8.2, "ε2": 26}, "interband_ε2": {"0.5 eV": 83, "0.75 eV": 62, "1 eV": 45, "1.25 eV": 31, "1.5 eV": 29, "2 eV": 25, "3 eV": 10, "5 eV": 6.8}, "plasmonic_quality_−ε1/ε2_at_633_nm": 0.32, "colour_CIELAB": {"L*": 84, "a*": 0, "b*": 2, "C*": 2}, "sunlight_absorbed_by_an_opaque_piece_percent": 35, "daylight_through_a_10_nm_film_percent": 21, "width_of_hyperbolic_range_eV": 0.0, "absorption_of_a_small_sphere_in_water_um2_per_um3": {"400 to 700 nm": 16, "700 to 1350 nm": 4.4}, "mean_interband_ε2_from_800_to_2500_nm": 47}, "structure": {"cell": {"a": 3.806, "b": 17.854, "c": 5.603}, "sites": [["La", "4c", 0, 0.0585, 0.25], ["La", "4c", 0, 0.7369, 0.25], ["In", "4c", 0, 0.3943, 0.25]], "relaxed_in": "r²SCAN", "starting_structure": "a calculated one from the Alexandria database"}, "ground_state": {"method": "r²SCAN", "program": "dft", "energy_above_hull_meV_per_atom": 58, "magnetic_order": "none"}, "notes_on_the_results": {"notes": ["The free electrons' plasma energy is 3.34 eV (4.2 along a, 2.8 along b and 2.9 along c). The plasmon is given for light polarised along a, where the crystal conducts best. With the transitions between bands, the lowest plasmon lies at 10.94 eV, where that polarisation's ε₁ rises through zero and ε₂, with the free electrons' part, is 0.62.", "For light polarised along a, the ε₂ of the transitions between bands is already over 1 at 0.3 eV, the lowest energy that is looked at, so no onset is given. A clear window, in which it stays under 1 just above the plasmon, is looked for only where the plasmon lies under 5 eV.", "At 633 nm, depending on the polarisation, it reflects 67% along a, 61% along b and 64% along c, a contrast of 6 points.", "The absorption of a small sphere of it in water has no strong, clear peak between 0.5 and 5 eV, but rises to 76 μm² per μm³ by 5 eV. The sphere's plasmon needs ε₁ near −3.5 and a small ε₂.", "From 0.91 eV to 1.63 eV, ε₁ is negative for one polarisation and positive for another. But to count as hyperbolic it has to be larger in size than ε₂ in both, and no such range is 0.05 eV wide. Within that stretch it comes nearest at 1.40 eV, where ε is −13 + 31i along a, −8.7 + 30i along b and 4.5 + 32i along c.", "The remaining notes are on the crystal's structure and ground state.", "Started from a learned potential's guess instead, DFT relaxes the crystal into another form, with space group Cmcm and 32.80 Å³ per atom, which is 20 meV per atom lower.", "Another structure of this formula, one built by analogy with a form of La₂Os, in space group Pnma, lies 54 meV per atom below the crystal.", "Another structure of this formula, one from the Materials Project in space group P6_3/mmc, lies 47 meV per atom below the crystal."]}, "run_times": {"this_property": ["r²SCAN single point with independent-particle optics (6 atoms, 336 k-points, 168-point k-mesh for the optics, 136 bands, k·p interpolation between the k-points): 2.1 min on 4 vCPUs (Intel Xeon)."]}}